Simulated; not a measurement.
{"formula": "ScZrAu2", "space_group": "P4/mmm", "property": "magnetic ground state among collinear orders", "method": {"name": "r²SCAN", "program": "dft", "known_error": "On metals with no moment on V to Ni or in an f shell in our tests, it told rightly whether a magnet has a net moment or is an antiferromagnet in 4 of 7, gave moments to 7 of 18 that have no magnetic order, and made weak magnets' moments several times too large. Its competing phases and elements may have used any of our builds. Put on one zero, their energies agreed within 0.13 meV per atom in nine of ten, but about one magnetic run in fifty ended in another state."}, "notes": ["The moments are spins alone, and a site's is that within a sphere whose radius is about 0.4 of its atom's shortest bond.", "The values with spin–orbit coupling rest on a further run, with no atom moved and the spins started along c. All the others leave it out."], "caution": "Some of these results are doubtful; see the notes after them.", "structure": {"cell": {"a": 4.863, "c": 3.334}, "sites": [["Sc", "1a", 0, 0, 0], ["Zr", "1c", 0.5, 0.5, 0], ["Au", "2e", 0, 0.5, 0.5]], "relaxed_in": "r²SCAN", "starting_structure": "a calculated one from the Alexandria database"}, "values": {"magnetic_order": "antiferromagnetic", "kind_of_order_is_decided_in_this_method": true, "net_moment_μB_per_formula_unit": 0.0, "site_moments_μB": {"Zr": [0.27, -0.27]}, "with_spin_orbit": {"sizes_of_spin_moments_μB": {"Zr": 0.21}}, "without_it_on_the_same_k_points": {"sizes_of_spin_moments_μB": {"Zr": 0.23}}, "list_of_orders": [{"order": "the ground state's order (spins opposed in all of the Zr–Zr pairs at 4.86 Å)", "energy_meV_per_magnetic_atom": -10.5}, {"order": "spins opposed in half of the Zr–Zr pairs at 4.86 Å", "energy_meV_per_magnetic_atom": -6.0}, {"order": "parallel spins", "energy_meV_per_magnetic_atom": 0}, {"order": "no moments", "energy_meV_per_magnetic_atom": 3.2}]}, "ground_state": {"method": "r²SCAN", "program": "dft", "energy_above_hull_meV_per_atom": 68}, "notes_on_the_results": {"notes": ["By their coarse meshes of k-points, the list's energies can be several meV off.", "Another structure of this formula, one built by analogy with a form of ScZrSi₂, in space group Amm2, lies 56 meV per atom below the crystal.", "Spins are parallel out to 3.33 Å, and opposed in all of the Zr–Zr pairs at 4.86 Å and in all at 5.90 Å. The spins form alternating (110) layers, 3.4 Å apart. DFT often gives a metal weak moments that the real one lacks, so this one's may not be real.", "This is the lowest state found from seven collinear starts. The list's distances and energies, per Zr, are from rougher runs with fewer k-points, on the structure relaxed from parallel spins. With the full k-points, and relaxed only where that promised a gain, this state lies 9.0 meV per Zr below parallel spins. Relaxing this order promised next to no gain, so its structure is the one to which the parallel start relaxed."]}}